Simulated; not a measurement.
{"formula": "Ba2Zn2In", "space_group": "Immm", "property": "electric field gradients and quadrupole couplings", "method": {"name": "r²SCAN", "program": "dft", "known_error": "In our tests on 74 crystals, 83 quadrupole couplings of various elements lay typically 10% from the measured ones, and within 25% four times in five, though small ones can be far off."}, "notes": ["The gradients are for atoms at rest. Vzz is the tensor's principal value of largest size. A coupling is the size of eQVzz/h, for the isotope's tabulated quadrupole moment Q (Stone, IAEA, INDC(NDS)-0833, 2021).", "Spin–orbit coupling is left out, which can move the gradients at and beside In. In our tests it moved some heavy elements' by next to nothing, and Bi's in Bi₂Se₃ by over half."], "caution": "Some of these results are doubtful; see the notes after them.", "structure": {"cell": {"a": 4.681, "b": 6.505, "c": 10.41}, "sites": [["Ba", "4i", 0, 0, 0.3182], ["Zn", "4g", 0, 0.2222, 0], ["In", "2b", 0, 0.5, 0.5]], "relaxed_in": "r²SCAN", "starting_structure": "a calculated one from the Alexandria database"}, "values": {"sites": {"Ba": {"Vzz_1e21_V_per_m2": 0.94, "asymmetry": 0.54, "isotope": "137Ba", "quadrupole_coupling_size_MHz": 5.38, "highest_NQR_line_MHz": 2.82}, "Zn": {"Vzz_1e21_V_per_m2": 4.65, "asymmetry": 0.9, "isotope": "67Zn", "quadrupole_coupling_size_MHz": 13.7, "highest_NQR_line_MHz": 3.68}, "In": {"Vzz_1e21_V_per_m2": 4.28, "asymmetry": 0.07, "Vzz_axis": "along c", "isotope": "115In", "quadrupole_coupling_size_MHz": 80.0, "highest_NQR_line_MHz": 13.3}}}, "ground_state": {"method": "r²SCAN", "program": "dft", "energy_above_hull_meV_per_atom": 42, "magnetic_order": "none"}, "notes_on_the_results": {"notes": ["By Löwdin's projections, In's p orbital along the axis of Vzz holds 1.00 electrons, and the two across it 1.02 each on average. These counts move charge from anions to cations, so they compare only between sites with like neighbours, and to about 0.03 electron. In our tests an imbalance of under 0.2 electron followed the gradient poorly.", "At Ba and Zn, a coarser mesh of k-points may change the gradient by up to a quarter, or by 0.04 × 10²¹ V/m² where it is small.", "Where the asymmetry is near 1, Vzz's sign and axis say little."]}, "run_times": {"this_property": ["r²SCAN single point with electric field gradients (5 atoms, 2,560 k-points): 15 s on 16 vCPUs (AMD EPYC).", "r²SCAN single point with electric field gradients (5 atoms, 1,176 k-points): 23 s on 4 vCPUs (AMD EPYC).", "r²SCAN single point (5 atoms, 576 k-points): 18 s on 4 vCPUs (AMD EPYC).", "Together these used 6.7 vCPU-minutes."]}}